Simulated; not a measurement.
{"formula": "Cu9SbAs2S12", "space_group": "I-42m", "property": "electric field gradients and quadrupole couplings", "method": {"name": "r²SCAN", "program": "dft", "known_error": "In our tests on 74 crystals, 83 quadrupole couplings of various elements lay typically 10% from the measured ones, and within 25% four times in five, though small ones can be far off."}, "notes": ["The gradients are for atoms at rest. Vzz is the tensor's principal value of largest size. A coupling is the size of eQVzz/h, for the isotope's tabulated quadrupole moment Q (Stone, IAEA, INDC(NDS)-0833, 2021). A site's number counts its element's sites in the structure's order.", "Spin–orbit coupling is left out, which can move the gradients at and beside Sb. In our tests it moved some heavy elements' by next to nothing, and Bi's in Bi₂Se₃ by over half.", "The remaining notes are on the crystal's structure and ground state.", "r²SCAN puts Cu's and Ag's filled d levels too high, so such a compound's gap is typically 0.6 to 1.1 eV too narrow, and can close."], "caution": "Some of these results are doubtful; see the notes after them.", "structure": {"cell": {"a": 5.295, "c": 31.734}, "sites": [["Cu", "2a", 0, 0, 0], ["Cu", "4d", 0, 0.5, 0.25], ["Cu", "4e", 0, 0, 0.3316], ["Cu", "8h", 0, 0.5, 0.0864], ["Sb", "2b", 0, 0, 0.5], ["As", "4e", 0, 0, 0.1679], ["S", "8i", 0.2394, 0.2394, 0.0452], ["S", "8i", 0.2461, 0.2461, 0.2094], ["S", "8i", 0.2514, 0.2514, 0.3732]], "relaxed_in": "r²SCAN", "starting_structure": "a calculated one from the Materials Project"}, "values": {"sites": {"Cu1": {"Vzz_1e21_V_per_m2": 1.97, "asymmetry": 0.0, "Vzz_axis": "along c", "isotope": "63Cu", "quadrupole_coupling_size_MHz": 10.5, "highest_NQR_line_MHz": 5.24}, "Cu2": {"Vzz_1e21_V_per_m2": -1.78, "asymmetry": 0.0, "Vzz_axis": "along c", "isotope": "63Cu", "quadrupole_coupling_size_MHz": 9.47, "highest_NQR_line_MHz": 4.74}, "Cu3": {"Vzz_1e21_V_per_m2": 4.32, "asymmetry": 0.05, "Vzz_axis": "along c", "isotope": "63Cu", "quadrupole_coupling_size_MHz": 23.0, "highest_NQR_line_MHz": 11.5}, "Cu4": {"Vzz_1e21_V_per_m2": -1.83, "asymmetry": 0.65, "Vzz_axis": "along c", "isotope": "63Cu", "quadrupole_coupling_size_MHz": 9.73, "highest_NQR_line_MHz": 5.2}, "Sb": {"Vzz_1e21_V_per_m2": -0.16, "asymmetry": 0.0, "isotope": "121Sb", "quadrupole_coupling_size_MHz": 2.15, "highest_NQR_line_MHz": 0.644}, "As": {"Vzz_1e21_V_per_m2": 0.58, "asymmetry": 0.58, "isotope": "75As", "quadrupole_coupling_size_MHz": 4.36, "highest_NQR_line_MHz": 2.3}, "S1": {"Vzz_1e21_V_per_m2": 15.9, "asymmetry": 0.1, "isotope": "33S", "quadrupole_coupling_size_MHz": 26.6, "highest_NQR_line_MHz": 13.3}, "S2": {"Vzz_1e21_V_per_m2": 18.7, "asymmetry": 0.05, "isotope": "33S", "quadrupole_coupling_size_MHz": 31.3, "highest_NQR_line_MHz": 15.7}, "S3": {"Vzz_1e21_V_per_m2": 18.7, "asymmetry": 0.05, "isotope": "33S", "quadrupole_coupling_size_MHz": 31.5, "highest_NQR_line_MHz": 15.7}}}, "ground_state": {"method": "r²SCAN", "program": "dft", "energy_above_hull_meV_per_atom": 22, "magnetic_order": "none"}, "notes_on_the_results": {"notes": ["By Löwdin's projections, Cu1's d orbitals hold 9.77 electrons, and dxy + dx²−y² − (dxz + dyz)/2 − dz² is +0.05, with z along the axis of Vzz; Cu3's d orbitals hold 9.76 electrons, and dxy + dx²−y² − (dxz + dyz)/2 − dz² is +0.05, with z along the axis of Vzz; Cu4's d orbitals hold 9.76 electrons, and dxy + dx²−y² − (dxz + dyz)/2 − dz² is −0.03, with z along the axis of Vzz. These counts move charge from anions to cations, so they compare only between sites with like neighbours, and to about 0.03 electron. A positive imbalance makes Vzz more positive, but uneven p orbitals, which aren't counted, often outweigh it.", "At Sb, As, S1, S2 and S3, a coarser mesh of k-points may change the gradient by up to a quarter, or by 0.04 × 10²¹ V/m² where it is small."]}, "run_times": {"this_property": ["r²SCAN single point with electric field gradients, 2 runs (24 atoms): 17 s (200 k-points) and 52 s (576 k-points) on 16 vCPUs (AMD EPYC).", "r²SCAN single point (24 atoms, 200 k-points): 27 s on 16 vCPUs (AMD EPYC).", "Together these used 26 vCPU-minutes."]}}